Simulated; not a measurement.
{"formula": "Sr3CuAu", "space_group": "C2/m", "property": "optical response and colour of a metal", "method": {"name": "r²SCAN", "program": "dft", "known_error": "In our tests on 21 metals, its reflectance near 633 nm missed the measured one by 4 percentage points in the median, but by 19 to 28 in copper, TiN and AuAl₂, and in an earlier test by 38 in VN."}, "notes": ["The spectrum is that of independent particles, without local fields or spin–orbit coupling. The free electrons' damping isn't calculated, but taken as 0.1 eV. The transitions between bands are smeared by 0.1 eV, and their lifetimes, which would smooth peaks and dips, are left out.", "A reflectance is a flat surface's at normal incidence, and the colour is that of its mirror reflection in daylight. They and ε are means over polarisations. The film is free-standing and has that mean ε, and the sunlight is AM1.5G. The sphere is far smaller than the wavelength, and a value for a range is a mean over photon energy.", "r²SCAN puts the filled d bands of Cu and Au too high, so any transitions from them begin too low, in a true metal by some tenths of an eV.", "The lowest plasmon is taken as the first energy at which ε₁ rises through zero with an ε₂ under 2, or under 5 if that zero is sharp. The strongest peak of energy loss can lie far higher. Over 8 eV ε₁ often grazes zero, so the plasmon can be many eV wide, and another zero could have counted. Its energy hasn't been tested against measurement."], "caution": "The crystal's structure or ground state is in some doubt; see the notes after the results.", "structure": {"cell": {"a": 17.338, "b": 4.327, "c": 9.006, "beta": 92.41}, "sites": [["Sr", "4i", 0.0515, 0, 0.3287], ["Sr", "4i", 0.2379, 0, 0.6861], ["Sr", "4i", 0.3946, 0, 0.0649], ["Cu", "4i", 0.2235, 0, 0.0403], ["Au", "4i", 0.3948, 0, 0.4251]], "relaxed_in": "r²SCAN", "starting_structure": "a calculated one from the Alexandria database"}, "values": {"unscreened_plasma_energy_of_free_electrons_eV": 2.56, "least_unscreened_plasma_energy_over_polarisations_eV": 2.24, "polarisation_of_plasmon_and_onset": "in the direction in which the crystal conducts best", "lowest_plasmon_eV": 8.04, "interband_onset_eV": null, "reflectance_percent": {"450 nm": 55, "550 nm": 63, "633 nm": 66, "650 nm": 67}, "permittivity_at_633_nm": {"ε1": -8.2, "ε2": 8.0}, "interband_ε2": {"0.5 eV": 71, "0.75 eV": 44, "1 eV": 29, "1.25 eV": 20, "1.5 eV": 15, "2 eV": 7.6, "3 eV": 2.6, "5 eV": 3.0}, "plasmonic_quality_−ε1/ε2_at_633_nm": 1.0, "colour_CIELAB": {"L*": 84, "a*": -1, "b*": 8, "C*": 9}, "sunlight_absorbed_by_an_opaque_piece_percent": 35, "daylight_through_a_10_nm_film_percent": 52, "width_of_hyperbolic_range_eV": 0.0, "absorption_of_a_small_sphere_in_water_um2_per_um3": {"400 to 700 nm": 54, "700 to 1350 nm": 6.7}, "mean_interband_ε2_from_800_to_2500_nm": 32}, "ground_state": {"method": "r²SCAN", "program": "dft", "energy_above_hull_meV_per_atom": 64, "magnetic_order": "none"}, "notes_on_the_results": {"notes": ["The free electrons' plasma energy is 2.56 eV (2.8 at 19° from a, 2.6 along b and 2.2 at 22° from c). The plasmon is given for light polarised in the direction in which the crystal conducts best. That polarisation's ε₁ first rises through zero at 3.16 eV, but with an ε₂ of 3.0 that is too damped to count as a plasmon. With such a loss a zero counts only if its width is under a fifth of its energy, and this one's width is 2.44 eV. The lowest zero that is sharp, or has little loss, is the plasmon at 8.04 eV.", "Up to 8 eV, the mean ε₂ of the transitions between bands has a local peak of 3.5 at 3.7 eV. For light polarised in the direction in which the crystal conducts best, the ε₂ of the transitions between bands is already over 1 at 0.3 eV, the lowest energy that is looked at, so no onset is given. A clear window, in which it stays under 1 just above the plasmon, is looked for only where the plasmon lies under 5 eV.", "At 633 nm, depending on the polarisation, the reflectance runs from 63 to 68%, a contrast of 5 points.", "Between 0.5 and 5 eV, a small sphere of it in water absorbs with its most prominent peak at 2.80 eV, where its cross-section for each volume is 93 μm² per μm³ and ε is −2.9 + 3.0i for the polarisation that absorbs most. The sphere's plasmon needs ε₁ near −3.5 and a small ε₂.", "From 3.14 eV to 4.85 eV, ε₁ is negative for one polarisation and positive for another, and that is the widest of several such stretches. But to count as hyperbolic it has to be larger in size than ε₂ in both, and no such range is 0.05 eV wide. Within that stretch it comes nearest at 4.40 eV, where ε is −0.61 + 3.5i at 3° from a and 0.92 + 2.8i nearly perpendicular to the ab plane.", "The remaining notes are on the crystal's structure and ground state.", "Started from a learned potential's guess instead, DFT relaxes the crystal into another form, with space group C2/m and 35.43 Å³ per atom, which is 9 meV per atom lower, and which the energy above the hull doesn't count."]}, "run_times": {"this_property": ["r²SCAN single point with independent-particle optics (10 atoms, 200 k-points, 100-point k-mesh for the optics, 189 bands, k·p interpolation between the k-points): 57 s on 16 vCPUs (AMD EPYC)."]}}